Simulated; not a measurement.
{"formula": "BaAg2CrSe4", "space_group": "I222", "property": "orbital make-up of the electronic states", "method": {"name": "r²SCAN+rVV10, with Löwdin's projections of the states", "program": "our DFT code", "known_error": "In our tests on 61 crystals, our DFT code and VASP agreed within 0.05 eV on a centre and 1 point on a share nine times in ten, but another choice of orbitals often changes a share by 10 to 60% of itself, and typically moves a centre by 0.1 eV, or by 0.3 for an early metal's d and 0.7 for a metal's p."}, "notes": ["Our DFT code projects the states on free atoms' orbitals, made orthogonal by Löwdin's method, and our own script averages over energy, so counts and shares are approximate.", "A shell's centre is the mean energy of the middle 80% of its filled states, over all its element's atoms, and its marks are the means around their 10% and 90% points. Its count includes its share of the bonds, so a formally empty shell has one too.", "Energies are from the Fermi level, and states are counted down to −12 eV, or −17 for Ba 5p, Cr 3d and Se 4p. A shell may have gaps between its marks, so its centre is a mean and needn't be a level. Weight in a distant band can pull a mark far out, and the centre too.", "Densities of states are of both spins, and are converged to about 5%, except beside narrow peaks and in dips. Those at the Fermi level are averaged over about 0.1 eV, so beside a steep edge they take in its tail.", "The rest of the states lies in shells that aren't named, such as most elements' outer s, or in no orbital, as between the atoms. Most metals' empty p shells aren't projected on, so their neighbours' counts and shares take in part of that weight.", "The empty d shell of Ba is projected on for the shares, and not for the counts.", "The d shell of Ba is wide enough to take in part of the neighbours' states, so its weight at the Fermi level can be too high.", "These states are calculated without spin–orbit coupling, which would split Ba 5p and Se 4p.", "The remaining notes are on the crystal's structure and ground state.", "Without a U, r²SCAN+rVV10 can turn an insulating sulfide or selenide with moments into a metal, as r²SCAN did GaV₄S₈ in our tests, though most such metals had no gap in HSE06 either.", "r²SCAN+rVV10 can give a metal moments that are too large, or that the real one lacks, and can choose the wrong order."], "caution": "Some of these results are doubtful; see the notes after them.", "structure": {"cell": {"a": 6.793, "b": 7.345, "c": 8.27}, "sites": [["Ag", "4i", 0, 0, 0.3236], ["Ba", "2b", 0.5, 0, 0], ["Cr", "2d", 0, 0.5, 0], ["Se", "8k", 0.1865, 0.3054, 0.1619]], "relaxed_in": "r²SCAN+rVV10", "starting_structure": "a calculated one from the Open Quantum Materials Database"}, "values": {"filled_shells": {"Ag 4d": {"electrons_per_atom": 9.8, "centre_eV": -4.45, "lower_mark_eV": -5.4, "upper_mark_eV": -2.9}, "Ba 5p": {"electrons_per_atom": 6.0, "centre_eV": -13.44, "lower_mark_eV": -14.2, "upper_mark_eV": -12.8}, "Cr 3d": {"electrons_per_atom": 4.8, "centre_eV": -3.01, "lower_mark_eV": -5.4, "upper_mark_eV": -1.2}, "Se 4p": {"electrons_per_atom": 4.8, "centre_eV": -3.24, "lower_mark_eV": -5.3, "upper_mark_eV": -1.4}}, "states_at_the_fermi_level_per_eV_per_atom": 0.15, "mean_states_per_eV_per_atom_in_ranges_from_the_fermi_level": {"−1.5 to 0 eV": 0.3, "−0.3 to 0 eV": 0.053, "0 to 0.3 eV": 0.46, "0 to 1.5 eV": 0.41}, "shares_at_the_fermi_level_percent": {"Cr 3d": 42, "Se 4p": 42, "Ag 4d": 4, "Ba 5d": 3, "the rest": 9}, "states_at_the_fermi_level_per_eV_per_atom_of_its_element": {"Ag 4d": 0.025, "Ba 5d": 0.038, "Cr 3d": 0.5, "Se 4p": 0.13}}, "ground_state": {"method": "r²SCAN+rVV10", "program": "our DFT code", "energy_above_hull_meV_per_atom": 103, "magnetic_order": "ferromagnetic"}, "notes_on_the_results": {"notes": ["Averaged over about 0.1 eV, the curve that gives the ranges' means has 0.310 at its own Fermi level, so the figures at the Fermi level depend much on how the states are smeared and sampled.", "Within 1.5 eV of the Fermi level the density of states, per eV and atom and averaged over about 0.1 eV, is highest (0.80) at +1.40 eV. Unaveraged, it is under 0.002, as in a gap or a very light band, from about +0.75 to +1.05 eV."]}, "run_times": {"this_property": ["Our DFT code, r²SCAN+rVV10 single point with density of states, 2 runs (8 atoms, 7×7×7 k-mesh, 13×13×13 k-mesh for the density of states, spin-polarised): 1.8 to 2.1 min each on 16 vCPUs (AMD EPYC).", "Of these, the runs added for the analysis of the shells (methods run: r²SCAN+rVV10) used 29 vCPU-minutes.", "Of these, the runs added for the analysis of the Fermi level (methods run: r²SCAN+rVV10) used 34 vCPU-minutes.", "A calculation may also rest on runs that weren't added for it."]}}